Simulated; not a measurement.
{"formula": "YScO3", "space_group": "Pnma", "property": "refractive index and optical absorption", "method": {"name": "r²SCAN by independent particles, moved to HSE06's gap, without excitons, local fields, phonons or spin–orbit coupling", "program": "dft", "known_error": "In our tests on 54 crystals with direct gaps over 1.2 eV, it missed the refractive index measured below the gap by 3% on average, while Abbe numbers were about a quarter too high, and absorption near the edge was often only half the measured."}, "notes": ["The onsets share the error of HSE06's gap. In our tests on 19 crystals other than halides to which it gave over 6 eV, HSE06 missed the measured gap, mostly an edge of absorption, by 0.65 eV on average, and was usually too narrow.", "The remaining notes are on the crystal's structure and ground state.", "The gap in r²SCAN is typically 20 to 30% too narrow, by our tests."], "values": {"refractive_index_at_long_wavelengths": 1.99, "electronic_permittivity": 3.96, "refractive_index_at_589_nm": 2.02, "refractive_index_at_589_nm_by_polarisation": {"along a": 2.04, "along b": 1.99, "along c": 2.04}, "birefringence_at_long_wavelengths": 0.048, "birefringence_at_589_nm": 0.051, "abbe_number": 45, "onset_of_direct_absorption_at_1_per_μm_eV": 6.43, "onset_above_band_gap_eV": 0.1, "onset_of_direct_absorption_at_10_per_μm_eV": 6.7, "direct_absorption_at_589_nm_per_μm": 0, "efficiency_of_an_ideal_solar_cell_0.5_μm_thick_by_direct_absorption_percent": 0.0}, "structure": {"cell": {"a": 5.712, "b": 7.912, "c": 5.42}, "sites": [["Y", "4c", 0.0631, 0.25, 0.4801], ["Sc", "4a", 0, 0, 0], ["O", "4c", 0.4433, 0.25, 0.6294], ["O", "8d", 0.194, 0.5678, 0.6912]], "relaxed_in": "r²SCAN", "starting_structure": "a calculated one from the Materials Project"}, "ground_state": {"method": "r²SCAN", "program": "dft", "energy_above_hull_meV_per_atom": 15, "magnetic_order": "none"}, "notes_on_the_results": {"notes": ["Every transition is moved up by 1.27 eV, which makes the least direct gap 6.33 eV, as in HSE06. That is also its band gap.", "The transition across r²SCAN's least direct gap, at Γ, is weak: its Kane energy 2|p|²/m is 0.32 eV, as a mean over polarisations (0.97 along a, 0.00 along b and 0.00 along c). The first transition at that point whose mean Kane energy is 1 eV or more lies 0.75 eV higher.", "Some polarisation reaches 1 per μm at 6.36 eV, and at 6.50 eV all of them do, a spread of 0.14 eV. By axis, it is first reached at 6.36 eV along a, 6.50 eV along b and 6.49 eV along c.", "Up to 13 eV, the mean ε₂, smoothed, has peaks of 5.9 at 8.0 eV and 6.7 at 9.9 eV."]}, "run_times": {"this_property": ["HSE06 single point with band energies (20 atoms, 24 k-points, bands at 1 k-point): 35 s on 16 vCPUs (AMD EPYC).", "r²SCAN single point with independent-particle optics, 2 runs (20 atoms, 72 k-points): 20 s (1 k-point for the optics, 76 empty bands) and 6.6 min (96 empty bands) on 4 vCPUs.", "Together these used 37 vCPU-minutes."]}}